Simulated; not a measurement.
{"layers_of": "C2H5", "formula": "C2H5", "series": "Only the coverage changes.", "face": "Ni(111)", "about": "Part of a network of reactions for the thermal atomic layer deposition of Ni on itself. The slab was cut from the crystal at rev-vdW-DF2's lattice (a = 3.497 Å), and is 6.1 Å thick, with its lowest 50% of atoms held. It's a magnet in rev-vdW-DF2, with up to 0.7 μB on an atom, and the learned potentials that proposed its structures take no spin. In rev-vdW-DF2's tests of this slab with Cl, CO and an adatom, a finer k-mesh than the energies' moved an energy of adsorption by up to 0.01 eV (0.8%), a wider cell (where the site was the same) by 0.007 eV (0.4%), and more held layers by 0.01 eV (0.6%), where the percentages are of those energies' mean size. r²SCAN+rVV10 makes the clean slab a stronger magnet than rev-vdW-DF2 does (0.81 μB an atom against 0.65), and can stand apart on it: counted from CH₄ and H₂, it puts a C atom 0.48 eV higher, against at most 0.13 on the pure metals without spin.", "method": "Plane-wave PAW DFT in our DFT code. rev-vdW-DF2 made the structures and vibrations, from starts that learned potentials proposed, and r²SCAN+rVV10, optB88-vdW and RPBE are single points on those structures. optB88-vdW is close kin to rev-vdW-DF2, so their agreement shows little. RPBE has no dispersion, so it binds large fragments too weakly, to the slab and to each other. A star marks what is adsorbed. Energies are electronic, with no zero-point energy unless they say so. PET-MAD ran with D3 dispersion. The slab is Ni64, with its lowest 32 atoms held, in a cell of 0.85 nm² by 22.5 Å, with a dipole correction. Its k-mesh is 2×2 shifted for structures and 3×3 shifted for energies, which are extrapolated from a Gaussian smearing of 0.2 eV. Each energy had a search for lower electronic states. rev-vdW-DF2's also tested for a magnet, and the other methods have spin only where it found one. Each layer is the lowest that was found with every copy whole and touching the slab, and with no atom of the slab over about 1.8 Å from its site. It has to repeat with the cell, so an order that doesn't fit is missed. Copies may not come within bonding distance, of about 1.25 single bonds, except by metal, Si or B atoms, or as bare P. Nothing here tests a layer against breaking up, or against a compound of the film.", "known_errors": ["Against 9 binding energies of H, O and small molecules on Ru, Rh and Ir, derived from measurements, the mean absolute error was 0.33 eV (29% of the mean size) in rev-vdW-DF2, 0.49 (43%) in r²SCAN+rVV10, 0.33 (29%) in optB88-vdW and 0.29 (25%) in RPBE. In rev-vdW-DF2, all of them were too strong. RPBE's error is mostly that of NH₃ and two alkanes, which it binds too weakly or not at all. In rev-vdW-DF2, 7 differences between them of over 0.2 eV (0.61 on average) were 25% off, and 100% had the right sign. So rev-vdW-DF2 missed our pass mark (0.2 eV and 25%, with differences under 50% off and 85% right in sign). Trends between faces are barely tested. No measured case had a halogen, a precursor or a large ligand, or was on Mo or a compound.", "Against the 7 densest layers seen in vacuum on Ru and Rh, the mean absolute error was 0.10 of a layer (17% of the mean size) in rev-vdW-DF2, 0.14 (23%) in r²SCAN+rVV10, 0.10 (17%) in optB88-vdW and 0.08 (14%) in RPBE. Ours end where one more molecule binds by under 30 kT, partly at assumed temperatures, and Cl's and Br's were 56% and 31% too dense in rev-vdW-DF2, though slow sticking may limit the measured ones. Against 2 measured falls of binding with coverage on Ru, the mean absolute error was 0.18 eV (41% of the mean size) in rev-vdW-DF2, 0.15 (34%) in r²SCAN+rVV10, 0.18 (40%) in optB88-vdW and 0.07 (16%) in RPBE. So rev-vdW-DF2 met our pass mark (20% in the layers, and 0.2 eV and 50% in the falls). No measured case was of a large ligand, or on Mo or a compound.", "For 42 random fragments and faces, a search twice as long from another seed differed by 0.010 eV a copy on average over 216 counts (4% of their mean change with coverage), and 0.24 at worst, where no atom of the slab had moved by over 0.8 Å. Where one had, it was 0.037 eV a copy on average over 69 counts (11% of their mean change with coverage), and 0.23 at worst.", "In 54 random cases with no spin in the narrower cells, VASP's r²SCAN+rVV10 gave the changes in a copy's mean energy with coverage within 0.011 eV of this program's on average (2.4% of their mean size), and 0.05 eV at worst."], "search": "At each count the learned potential PET-MAD began 80 to 96 relaxations, of ordered and random arrangements and of changes to the lowest. Another learned potential also ranked the lowest, with short anneals. DFT relaxed up to 5 of each count, and a lower one may exist.", "reaction": "2 CH4(g) → C2H5* + 1.5 H2(g)", "how_to_read": "A further copy's energy is the mean for those added since the row before. Structures have z from the clean slab's highest atom, and leave out H. Distances between copies leave out H.", "clean_face_in_rev-vdW-DF2": {"sides_Å": [[9.89, 0.0], [-4.95, 8.57]], "repeats_of_its_smallest_cell": 16, "work_function_eV": 5.33, "highest_atoms_Å": "Ni 1.24 0.71 -2.00; Ni 0.00 2.85 -2.00; Ni -1.23 5.00 -2.00; Ni -2.47 7.14 -2.00; Ni 3.71 0.71 -2.00; Ni 2.48 2.85 -2.00; Ni 1.24 4.99 -2.00; Ni 0.00 7.14 -2.00; Ni 6.18 0.71 -2.00; Ni 4.95 2.85 -2.00; Ni 3.71 4.99 -2.00; Ni 2.48 7.14 -2.00; Ni 8.66 0.71 -2.00; Ni 7.42 2.85 -2.00; Ni 6.18 4.99 -2.00; Ni 4.95 7.14 -2.00; Ni 0.00 0.00 0.00; Ni -1.23 2.14 0.00; Ni -2.47 4.28 0.00; Ni -3.71 6.42 0.00; Ni 2.47 0.00 0.00; Ni 1.24 2.14 0.00; Ni 0.00 4.28 0.00; Ni -1.23 6.42 0.00; Ni 4.95 0.00 0.00; Ni 3.71 2.14 0.00; Ni 2.47 4.28 0.00; Ni 1.24 6.42 0.00; Ni 7.42 0.00 0.00; Ni 6.18 2.14 0.00; Ni 4.95 4.28 0.00; Ni 3.71 6.42 0.00"}, "layers": [{"copies": 1, "per_nm²": 1.2, "each_further_copy_eV": {"rev-vdW-DF2": 1.07, "r²SCAN+rVV10": 1.05, "optB88-vdW": 1.11, "RPBE": 1.97, "range": "0.92 eV, 71% of their mean size (0.06 eV without RPBE)", "signs": "agree"}, "in_rev-vdW-DF2": {"copies_by_their_bonds": {"C to 3 Ni": 1}, "bonds_to_the_slab_Å": {"C–Ni": "2.08 to 2.15"}, "mean_bader_charge_e": -0.25, "work_function_eV": 4.7, "moment_of_the_cell_μB": {"clean": 41.45, "with_it": 40.89}, "largest_move_of_a_slab_atom_Å": 0.07, "structure_Å": "C 4.95 1.39 1.63; C 4.95 0.32 2.74"}}, {"copies": 2, "per_nm²": 2.4, "each_further_copy_eV": {"rev-vdW-DF2": 1.12, "r²SCAN+rVV10": 1.06, "optB88-vdW": 1.15, "RPBE": 2.06, "range": "1.00 eV, 74% of their mean size (0.09 eV without RPBE)", "signs": "agree"}, "mean_of_all_copies_eV": {"rev-vdW-DF2": 1.09, "r²SCAN+rVV10": 1.06, "optB88-vdW": 1.13, "RPBE": 2.01}, "in_rev-vdW-DF2": {"copies_by_their_bonds": {"C to 3 Ni": 2}, "bonds_to_the_slab_Å": {"C–Ni": "2.08 to 2.16"}, "to_the_nearest_other_copy_Å": "4.18", "mean_bader_charge_e": -0.28, "work_function_eV": 4.25, "moment_of_the_cell_μB": {"clean": 41.45, "with_it": 40.36}, "largest_move_of_a_slab_atom_Å": 0.07, "structure_Å": "C 4.95 1.39 1.64; C 4.98 0.34 2.77; C 2.50 5.72 1.63; C 3.41 6.26 2.75"}}, {"copies": 3, "per_nm²": 3.5, "each_further_copy_eV": {"rev-vdW-DF2": 1.16, "r²SCAN+rVV10": 1.08, "optB88-vdW": 1.17, "RPBE": 2.13, "range": "1.05 eV, 76% of their mean size (0.09 eV without RPBE)", "signs": "agree"}, "mean_of_all_copies_eV": {"rev-vdW-DF2": 1.11, "r²SCAN+rVV10": 1.07, "optB88-vdW": 1.14, "RPBE": 2.05}, "in_rev-vdW-DF2": {"copies_by_their_bonds": {"C to 3 Ni": 3}, "bonds_to_the_slab_Å": {"C–Ni": "2.08 to 2.17"}, "to_the_nearest_other_copy_Å": "4.20", "mean_bader_charge_e": -0.3, "work_function_eV": 3.91, "moment_of_the_cell_μB": {"clean": 41.45, "with_it": 39.8}, "largest_move_of_a_slab_atom_Å": 0.08, "structure_Å": "C 3.72 7.82 1.64; C 3.74 6.78 2.77; C -1.25 7.86 1.64; C -2.16 8.37 2.78; C 6.21 3.58 1.64; C 7.10 4.12 2.77"}}, {"copies": 4, "per_nm²": 4.7, "each_further_copy_eV": {"rev-vdW-DF2": 1.19, "r²SCAN+rVV10": 1.05, "optB88-vdW": 1.19, "RPBE": 2.21, "range": "1.16 eV, 82% of their mean size (0.14 eV without RPBE)", "signs": "agree"}, "mean_of_all_copies_eV": {"rev-vdW-DF2": 1.13, "r²SCAN+rVV10": 1.06, "optB88-vdW": 1.16, "RPBE": 2.09}, "in_rev-vdW-DF2": {"copies_by_their_bonds": {"C to 3 Ni": 4}, "bonds_to_the_slab_Å": {"C–Ni": "2.08 to 2.19"}, "to_the_nearest_other_copy_Å": "4.22 to 4.23", "mean_bader_charge_e": -0.31, "work_function_eV": 3.67, "moment_of_the_cell_μB": {"clean": 41.45, "with_it": 39.2}, "largest_move_of_a_slab_atom_Å": 0.08, "structure_Å": "C -3.71 7.81 1.64; C -3.76 6.79 2.80; C 1.27 7.88 1.64; C 2.13 8.42 2.80; C -1.21 3.59 1.64; C -0.35 4.15 2.80; C 3.70 3.53 1.64; C 3.65 2.51 2.80"}}, {"copies": 5, "per_nm²": 5.9, "each_further_copy_eV": {"rev-vdW-DF2": 1.82, "r²SCAN+rVV10": 2.02, "optB88-vdW": 1.64, "RPBE": 3.05, "range": "1.41 eV, 66% of their mean size (0.38 eV without RPBE)", "signs": "agree"}, "mean_of_all_copies_eV": {"rev-vdW-DF2": 1.27, "r²SCAN+rVV10": 1.25, "optB88-vdW": 1.25, "RPBE": 2.28}, "in_rev-vdW-DF2": {"copies_by_their_bonds": {"C to 2 Ni": 3, "C to 1 Ni": 1, "C to 3 Ni": 1}, "bonds_to_the_slab_Å": {"C–Ni": "1.97 to 2.26"}, "to_the_nearest_other_copy_Å": "3.29 to 3.66", "mean_bader_charge_e": -0.26, "work_function_eV": 3.85, "moment_of_the_cell_μB": {"clean": 41.45, "with_it": 39.16}, "largest_move_of_a_slab_atom_Å": 0.2, "structure_Å": "C 0.52 5.27 1.82; C -0.67 5.58 2.73; C 8.36 2.24 2.15; C 8.07 0.96 2.93; C 1.40 0.06 1.83; C 1.59 1.28 2.74; C 4.91 1.35 1.64; C 4.84 0.33 2.79; C 4.18 5.13 1.79; C 5.30 5.01 2.84"}}, {"copies": 6, "per_nm²": 7.1, "each_further_copy_eV": {"rev-vdW-DF2": 1.95, "r²SCAN+rVV10": 1.84, "optB88-vdW": 1.95, "RPBE": 3.3, "range": "1.46 eV, 65% of their mean size (0.11 eV without RPBE)", "signs": "agree"}, "mean_of_all_copies_eV": {"rev-vdW-DF2": 1.38, "r²SCAN+rVV10": 1.35, "optB88-vdW": 1.37, "RPBE": 2.45}, "in_rev-vdW-DF2": {"copies_by_their_bonds": {"C to 1 Ni": 3, "C to 3 Ni; H to 1 Ni": 1, "C to 2 Ni": 1, "C to 3 Ni; H to 1 Ni (×2)": 1}, "bonds_to_the_slab_Å": {"C–Ni": "1.97 to 2.28", "H–Ni": "1.72 to 1.79"}, "to_the_nearest_other_copy_Å": "3.33 to 3.38", "mean_bader_charge_e": -0.26, "work_function_eV": 3.74, "moment_of_the_cell_μB": {"clean": 41.45, "with_it": 39.0}, "largest_move_of_a_slab_atom_Å": 0.2, "structure_Å": "C 4.82 2.89 1.64; C 4.64 3.55 3.02; C 1.33 3.34 1.70; C 1.45 2.41 2.92; C 7.87 4.21 2.12; C 8.04 2.89 2.87; C -0.15 7.45 1.80; C -0.30 8.38 3.01; C 3.20 6.54 2.09; C 3.04 7.85 2.84; C -3.61 7.84 1.61; C -3.47 7.19 2.99"}}, {"copies": 7, "per_nm²": 8.3, "each_further_copy_eV": {"rev-vdW-DF2": 2.7, "r²SCAN+rVV10": 2.73, "optB88-vdW": 2.69, "RPBE": 3.99, "range": "1.30 eV, 43% of their mean size (0.04 eV without RPBE)", "signs": "agree"}, "mean_of_all_copies_eV": {"rev-vdW-DF2": 1.57, "r²SCAN+rVV10": 1.55, "optB88-vdW": 1.56, "RPBE": 2.67}, "in_rev-vdW-DF2": {"copies_by_their_bonds": {"C to 1 Ni": 4, "C to 2 Ni; H to 1 Ni": 1, "C to 2 Ni": 1, "C to 3 Ni; H to 1 Ni (×2)": 1}, "bonds_to_the_slab_Å": {"C–Ni": "1.97 to 2.22", "H–Ni": "1.72 to 1.82"}, "to_the_nearest_other_copy_Å": "3.09 to 3.28", "mean_bader_charge_e": -0.26, "work_function_eV": 3.74, "moment_of_the_cell_μB": {"clean": 41.45, "with_it": 39.1}, "largest_move_of_a_slab_atom_Å": 0.21, "structure_Å": "C 2.71 0.08 2.16; C 1.94 0.73 3.30; C 0.18 6.01 1.73; C -0.11 6.55 3.15; C -0.37 2.40 1.93; C -1.02 3.05 3.15; C 6.03 1.36 1.94; C 5.50 2.03 3.20; C 6.78 5.38 1.80; C 5.99 5.73 3.06; C 3.78 7.68 1.62; C 3.20 7.94 3.02; C 3.39 3.71 1.69; C 2.71 4.28 2.94"}}, {"copies": 8, "per_nm²": 9.4, "each_further_copy_eV": {"rev-vdW-DF2": 4.66, "r²SCAN+rVV10": 4.64, "optB88-vdW": 4.71, "RPBE": 6.29, "range": "1.65 eV, 33% of their mean size (0.07 eV without RPBE)", "signs": "agree"}, "mean_of_all_copies_eV": {"rev-vdW-DF2": 1.96, "r²SCAN+rVV10": 1.93, "optB88-vdW": 1.95, "RPBE": 3.12}, "in_rev-vdW-DF2": {"copies_by_their_bonds": {"C to 1 Ni": 3, "C to 2 Ni; H to 1 Ni": 3, "C to 3 Ni; H to 1 Ni (×2)": 1, "C to 2 Ni": 1}, "bonds_to_the_slab_Å": {"C–Ni": "1.96 to 2.24", "H–Ni": "1.67 to 1.79"}, "to_the_nearest_other_copy_Å": "2.86 to 3.09", "mean_bader_charge_e": -0.25, "work_function_eV": 3.74, "moment_of_the_cell_μB": {"clean": 41.45, "with_it": 39.21}, "largest_move_of_a_slab_atom_Å": 0.43, "structure_Å": "C 4.29 5.94 1.85; C 3.99 6.62 3.17; C 1.41 2.20 2.22; C 1.11 1.41 3.49; C -1.55 4.47 1.81; C -1.63 3.72 3.14; C -0.03 7.99 2.03; C -0.51 8.75 3.26; C 4.94 2.81 1.66; C 4.82 3.41 3.08; C 8.27 0.79 1.76; C 7.52 0.77 3.08; C -3.16 7.50 1.86; C -2.88 6.76 3.17; C 1.30 5.15 1.78; C 0.93 5.19 3.28"}}, {"copies": 9, "per_nm²": 10.6, "each_further_copy_eV": {"rev-vdW-DF2": 4.81, "r²SCAN+rVV10": 4.77, "optB88-vdW": 4.89, "RPBE": 6.61, "range": "1.84 eV, 35% of their mean size (0.12 eV without RPBE)", "signs": "agree"}, "mean_of_all_copies_eV": {"rev-vdW-DF2": 2.28, "r²SCAN+rVV10": 2.25, "optB88-vdW": 2.28, "RPBE": 3.51}, "in_rev-vdW-DF2": {"copies_by_their_bonds": {"C to 1 Ni": 5, "C to 2 Ni; H to 1 Ni": 3, "C to 2 Ni": 1}, "bonds_to_the_slab_Å": {"C–Ni": "1.96 to 2.33", "H–Ni": "1.79 to 1.83"}, "to_the_nearest_other_copy_Å": "2.96 to 3.02", "mean_bader_charge_e": -0.24, "work_function_eV": 3.77, "moment_of_the_cell_μB": {"clean": 41.45, "with_it": 38.14}, "largest_move_of_a_slab_atom_Å": 0.17, "structure_Å": "C 2.21 4.55 2.00; C 1.32 4.56 3.21; C -2.91 7.37 1.78; C -3.58 7.41 3.17; C 6.80 2.04 2.02; C 6.51 1.36 3.34; C 0.45 7.51 1.82; C -0.29 7.44 3.16; C 5.20 4.80 2.09; C 4.89 4.22 3.47; C 0.24 1.65 1.71; C -0.32 1.70 3.14; C -1.31 4.57 1.82; C -1.88 4.57 3.25; C 3.53 7.58 1.85; C 3.20 7.08 3.27; C 3.80 1.76 2.02; C 2.92 1.71 3.25"}}], "denser_layers": "With 10 copies DFT's relaxations left no such layer: two copies came within bonding distance (1 start). Beyond 7 in the cell further copies bind over 3.5 eV more weakly than a lone one in rev-vdW-DF2, so those rows are forced packings. A real layer may saturate well before that.", "whether_the_methods_agree_on_further_copies": {"margin_eV": 0.05, "on_each_member's_sign": {"agree": 9, "disagree": 0}, "on_each_pair's_order": {"agree": 29, "disagree": 1, "too_close_to_tell": 6}}, "run_times": ["a search for a fragment's layers with the learned potential PET-MAD (134 atoms): 4,477 s on 16 vCPUs (AMD EPYC).", "anneals by molecular dynamics, and relaxations with a learned potential, and not DFT, 10 runs (71 to 134 atoms): 94 to 133 s each on one shared H100.", "relaxations with a learned potential, and not DFT, 10 runs (71 to 134 atoms): 1 to 4 s each on one shared H100.", "rev-vdW-DF2 relaxation of a slab in our DFT code, 40 runs (64 to 134 atoms): 78 to 962 s each on 16 vCPUs (AMD EPYC, Intel Xeon).", "rev-vdW-DF2 single point on a slab in our DFT code, with a search for lower electronic states, 7 runs (64 to 99 atoms): 124 to 395 s each on 16 vCPUs (AMD EPYC, Intel Xeon).", "r²SCAN+rVV10 single point on a slab in our DFT code, with a search for lower electronic states, 6 runs (64 to 99 atoms): 472 to 827 s each on 16 vCPUs (AMD EPYC, Intel Xeon).", "optB88-vdW single point on a slab in our DFT code, with a search for lower electronic states, 6 runs (64 to 99 atoms): 158 to 330 s each on 16 vCPUs (AMD EPYC, Intel Xeon).", "RPBE single point on a slab in our DFT code, with a search for lower electronic states, 6 runs (64 to 99 atoms): 118 to 430 s each on 16 vCPUs (AMD EPYC, Intel Xeon).", "rev-vdW-DF2 single point on a slab in our DFT code, with a search for lower electronic states, 4 runs (106 to 127 atoms): 119 to 226 s each on 32 vCPUs (Intel Xeon).", "r²SCAN+rVV10 single point on a slab in our DFT code, with a search for lower electronic states, 4 runs (106 to 127 atoms): 244 to 777 s each on 32 vCPUs (AMD EPYC, Intel Xeon).", "optB88-vdW single point on a slab in our DFT code, with a search for lower electronic states, 4 runs (106 to 127 atoms): 89 to 285 s each on 32 vCPUs (AMD EPYC, Intel Xeon).", "RPBE single point on a slab in our DFT code, with a search for lower electronic states, 4 runs (106 to 127 atoms): 138 to 237 s each on 32 vCPUs (Intel Xeon)."]}